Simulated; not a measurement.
{"step": "Si2H6* → 2 SiH3*", "covered_by": "Si*, 25 in the cell, or 15.8 a nm²", "face": "PtSi(011)", "about": "Part of a network of reactions for the thermal atomic layer deposition of PtSi on itself. The slab was cut from the crystal at rev-vdW-DF2's lattice (a = 5.657, b = 3.626, c = 5.967 Å), and is 8.2 Å thick, with its lowest 50% of atoms held and Si outermost. In rev-vdW-DF2 it had the lowest surface energy of 37 endings of 9 low-index faces that aren't polar, each in its smallest cell, at chemical potentials midway between those of the film's equilibria with its two neighbouring solids. In rev-vdW-DF2's tests of this slab with Cl, CO and an adatom, a finer k-mesh than the energies' moved an energy of adsorption by up to 0.02 eV (1.4%), and more held layers by 0.11 eV (9.7%), where the percentages are of those energies' mean size.", "method": "Plane-wave PAW DFT in our DFT code. rev-vdW-DF2 made the structures and vibrations, from starts that learned potentials proposed, and r²SCAN+rVV10, optB88-vdW and RPBE are single points on those structures. optB88-vdW is close kin to rev-vdW-DF2, so their agreement shows little. RPBE has no dispersion, so it binds large fragments too weakly, to the slab and to each other. A star marks what is adsorbed. Energies are electronic, with no zero-point energy unless they say so. PET-MAD ran with D3 dispersion. The slab is Pt48Si48, with its lowest 48 atoms held, in a cell of 1.58 nm² by 27.5 Å, with a dipole correction. Its k-mesh is 2×2 shifted for structures and 2×2 shifted for energies, which are extrapolated from a Gaussian smearing of 0.2 eV. Each energy had a search for lower electronic states. rev-vdW-DF2's also tested for a magnet, and the other methods have spin only where it found one. In a bond or a structure the slab's atoms are marked (s) and the layer's (l), and z is from the slab's highest atom under the layer alone. Atoms count as bonded within 1.22 times the sum of their covalent radii plus 0.1 Å, and hollows of different stacking aren't told apart. Wavenumbers are with the slab held still, so by the reduced mass the stretch of a bond to one of its atoms is too low, by up to about half where that atom is much the lighter. The layer is held still too, so the stretch of a heavy atom's bond to one of its light atoms can be several times too low. The layer serves as the surface. Its atoms stay near their places in the lowest arrangement found in which all touch the slab, and none of the slab's moves by over about 1.8 Å. Each energy is taken against that layer alone. Whatever the equation names is added to the whole layer. Whether such a layer would form, or last at a process's temperature, isn't tested here. Each reactant and product is at its lowest found, in a cell of its own with the whole layer. But Si2H6* was sought by landing the free molecule, so a lower form may lie behind a barrier. A path may pass through such a form, and the values still count from the given one.", "the_layer_alone_in_rev-vdW-DF2": {"copies_by_their_bonds": {"Si to 1 Pt and 1 Si": 13, "Si to 1 Si": 7, "Si to 1 Pt and 2 Si": 2, "Si to 2 Pt and 1 Si": 2, "no bond to the slab": 1}, "contacts_of_bonding_length_between_copies": {"Si–Si": 39}, "it_rebuilds_the_face": "It moves atoms of the slab by up to about 0.8 Å."}, "search": "The learned potential PET-MAD began 18 scans and 40 guesses with the bonds half made, and refined the lowest. DFT tried 3 of its lowest paths, and a lower one may exist. Moves between sites are taken to be faster than the step.", "known_errors": ["Against 15 barriers of small molecules on Ru, Rh, Ir and NiAl, derived from measurements (three are those of functionals that match molecular beams, one of them RPBE), the mean absolute error was 0.41 eV (46% of the mean size) in rev-vdW-DF2, 0.50 (55%) in r²SCAN+rVV10, 0.35 (39%) in optB88-vdW and 0.16 (18%) in RPBE. On average rev-vdW-DF2 put the 7 from the gas 0.56 eV (77%) too low, the 5 splittings on the surface 0.29 eV (31%) too low and the 3 recombinations 0.28 eV (22%) too high. In rev-vdW-DF2, 29 differences between them of over 0.2 eV (0.87 on average) were 58% off, and 86% had the right sign. So rev-vdW-DF2 missed our pass mark (0.2 eV and 25%, with differences under 50% off and 85% right in sign). RPBE met it. Trends between faces are barely tested. No measured case had a halogen, a precursor or a large ligand, or was on Mo or a silicide.", "That check is of clean faces. Among spectators only two values were checked, water's binding among O on Ru and CO's barrier to burning among O on Rh (with 0.44 of a layer, against the measured 0.5), and the mean absolute error was 0.18 eV (20% of the mean size) in rev-vdW-DF2, 0.33 (37%) in r²SCAN+rVV10, 0.18 (21%) in optB88-vdW and 0.27 (30%) in RPBE. These are too few for a pass.", "A lower arrangement may exist. A fragment that is no step's reactant has seldom had such a start.", "Of 161 random states and tops on covered faces, a search twice as long from another seed found one lower by over 0.1 eV for 29 (18%), by 1.12 eV at most, and only a higher one for 25. It found one for 1 of the 2 that had none.", "In 14 random cases with no spin in the narrower cells, VASP's r²SCAN+rVV10 gave the saddles' heights over their two ends within 0.008 eV of this program's on average (1.0% of their mean size), and 0.04 eV at worst."], "outcome": "The top is a saddle that was converged on DFT's forces, with a negative curvature along its mode. DFT relaxations from its two sides gave the structures before and after it. Those could stop at 0.05 eV/Å, so either may be a shelf and no true minimum.", "top_above_the_reactants_eV": {"covered": {"rev-vdW-DF2": 1.03, "r²SCAN+rVV10": 1.17, "optB88-vdW": 1.04, "RPBE": 1.14, "range": "0.14 eV, 13% of their mean size (0.14 eV without RPBE)"}, "clean": {"rev-vdW-DF2": 0.55, "r²SCAN+rVV10": 0.48, "optB88-vdW": 0.64, "RPBE": 0.73}}, "top_above_the_free_molecule_eV": {"covered": {"rev-vdW-DF2": 0.61, "r²SCAN+rVV10": 0.76, "optB88-vdW": 0.54, "RPBE": 1.37, "range": "0.83 eV, 101% of their mean size (0.22 eV without RPBE)", "signs": "agree"}, "clean": {"rev-vdW-DF2": 0.2, "r²SCAN+rVV10": 0.11, "optB88-vdW": 0.2, "RPBE": 0.95}}, "top_above_the_products_eV": {"covered": {"rev-vdW-DF2": 2.47, "r²SCAN+rVV10": 2.57, "optB88-vdW": 2.71, "RPBE": 2.46, "range": "0.25 eV, 10% of their mean size (0.24 eV without RPBE)"}, "clean": {"rev-vdW-DF2": 2.11, "r²SCAN+rVV10": 2.33, "optB88-vdW": 2.14, "RPBE": 2.26}}, "reaction_energy_eV": {"covered": {"rev-vdW-DF2": -1.44, "r²SCAN+rVV10": -1.4, "optB88-vdW": -1.67, "RPBE": -1.31, "range": "0.36 eV, 25% of their mean size (0.27 eV without RPBE)", "signs": "agree"}, "clean": {"rev-vdW-DF2": -1.56, "r²SCAN+rVV10": -1.85, "optB88-vdW": -1.5, "RPBE": -1.53}}, "rise_of_the_top_from_the_clean_face_eV": {"rev-vdW-DF2": 0.41, "r²SCAN+rVV10": 0.65, "optB88-vdW": 0.34, "RPBE": 0.42, "range": "0.31 eV, 68% of their mean size (0.31 eV without RPBE)", "signs": "agree"}, "rates": {"about": "By transition-state theory, at kT/h over the highest in free energy of the top and the two sides, with no tunnelling, diffusion or count of equivalent paths. Where two fragments meet, a constant is per site, and is to be multiplied by both coverages. The adsorbate's atoms vibrate harmonically on a rigid slab, with imaginary modes and those under 50 cm⁻¹ raised to that, which understates the entropy of what is loosely bound. They leave out the layer's own vibrations and the entropy of its arrangements.", "°C": [200, 300, 400], "forward": {"rev-vdW-DF2_zero_point_change_to_the_top_eV": -0.05, "rev-vdW-DF2_prefactor_over_the_top_at_300_°C_per_s": "7.6e+11", "log10_rate_constant_per_s": {"rev-vdW-DF2": [1.4, 3.2, 4.5], "r²SCAN+rVV10": [0.0, 2.1, 3.5], "optB88-vdW": [1.3, 3.1, 4.5], "RPBE": [0.2, 2.3, 3.7], "range": [1.4, 1.1, 1.0], "range_without_RPBE": [1.4, 1.1, 1.0]}}, "backward": {"rev-vdW-DF2_zero_point_change_to_the_top_eV": -0.06, "rev-vdW-DF2_prefactor_over_the_top_at_300_°C_per_s": "2.7e+12", "log10_rate_constant_per_s": {"rev-vdW-DF2": [-13.3, -8.8, -5.6], "r²SCAN+rVV10": [-14.4, -9.7, -6.3], "optB88-vdW": [-15.9, -10.9, -7.4], "RPBE": [-13.2, -8.7, -5.5], "range": [2.7, 2.2, 1.9], "range_without_RPBE": [2.6, 2.1, 1.8]}}, "from_the_gas": {"about": "Of an ideal gas that is trapped at every collision, and then either leaves or takes this step, on 15 sites a nm².", "collisions_per_site_and_s_at_10_Pa": [10000.0, 9300.0, 8600.0], "log10_chance_per_collision": {"rev-vdW-DF2": [-9.5, -8.3, -7.3], "r²SCAN+rVV10": [-11.1, -9.6, -8.5], "optB88-vdW": [-8.8, -7.7, -6.8], "RPBE": [-17.6, -14.9, -13.0], "range": [8.8, 7.2, 6.2], "range_without_RPBE": [2.3, 1.9, 1.7]}}}, "in_rev-vdW-DF2": {"apart": {"Si2H6*": "no bond to the slab", "SiH3*": "Si to 1 Si"}, "along_the_path": {"before": {"eV_against_the_top_on_the_structures_mesh": -0.95, "parting_Si1–Si5_Å": 2.36, "bonded": "no bond to the slab"}, "top": {"eV_against_the_top_on_the_structures_mesh": 0.0, "parting_Si1–Si5_Å": 2.61, "bonded": "Si to 1 Si"}, "after": {"eV_against_the_top_on_the_structures_mesh": -0.94, "parting_Si1–Si5_Å": 3.64, "bonded": "Si to 1 Si (×2)"}}, "at_the_top": {"bonds_to_the_slab_Å": {"Si5–Si(l)": [2.46]}, "own_bonds_Å": {"Si1–H2": 1.5, "Si1–H3": 1.5, "Si1–H4": 1.5, "Si1–Si5": 2.61, "Si5–H6": 1.5, "Si5–H7": 1.5, "Si5–H8": 1.52}, "bader_charge_e": 0.0, "bader_charges_e": {"Si1": 1.91, "H2": -0.65, "H3": -0.63, "H4": -0.65, "Si5": 1.9, "H6": -0.64, "H7": -0.62, "H8": -0.62}, "work_function_eV": {"the_layer_alone": 4.58, "with_it": 4.58}, "wavenumbers_cm-1": "213i 47 54 64 124 160 238 262 339 354 474 503 743 813 864 883 908 927 1945 2068 2081 2115 2126 2138", "structure_Å": "Si1 0.00 0.00 4.75; H2 -0.58 -1.27 4.21; H3 -0.14 -0.03 6.24; H4 1.45 0.12 4.40; Si5 -1.07 2.37 4.68; H6 -2.24 1.96 5.52; H7 0.14 2.65 5.53; H8 -1.42 3.76 4.15; Si(l) -1.28 1.45 2.41"}}, "notes": ["Si2H6* is taken as it lands from the gas, with no full bond from its Si to the slab. A form with one may be much lower, and may be the one in which it lands on another face.", "In RPBE the reactant lies above the free molecule at this structure, so barriers and rates from that state mean little there."], "doubts": ["Some of these results are doubtful; see the notes after them."], "notes_on_the_results": {"doubts": ["SiH3* moves distant atoms of the slab or the layer by up to 0.88 Å, so its energy may include a change of the face itself."]}, "run_times": ["a search for a fragment's layers with the learned potential PET-MAD (124 atoms): 2,722 s on 16 vCPUs (AMD EPYC).", "anneals by molecular dynamics, and relaxations with a learned potential, and not DFT (121 atoms): 119 s on one shared H100.", "relaxations with a learned potential, and not DFT (121 atoms): 1 s on one shared H100.", "rev-vdW-DF2 relaxation of a slab in our DFT code, 5 runs (121 atoms): 138 to 505 s each on 16 vCPUs (AMD EPYC, Intel Xeon).", "rev-vdW-DF2 single point on a slab in our DFT code, with a search for lower electronic states, 4 runs (121 to 129 atoms): 43 to 791 s each on 16 vCPUs (AMD EPYC, Intel Xeon).", "a search for a fragment's poses with the learned potential PET-MAD (129 atoms): 308 s on 16 vCPUs (AMD EPYC).", "a search for a step's saddles with the learned potential PET-MAD (129 atoms): 2,135 s on 16 vCPUs (Intel Xeon).", "rev-vdW-DF2 search for a saddle and its ends in our DFT code, with the learned potential PET-MAD choosing the steps (129 atoms): 1,561 s on 16 vCPUs (AMD EPYC).", "r²SCAN+rVV10 single point on a slab in our DFT code, with a search for lower electronic states, 2 runs (121 to 129 atoms): 245 to 398 s each on 16 vCPUs (Intel Xeon).", "optB88-vdW single point on a slab in our DFT code, with a search for lower electronic states, 2 runs (121 to 129 atoms): 41 to 130 s each on 16 vCPUs (AMD EPYC, Intel Xeon).", "RPBE single point on a slab in our DFT code, with a search for lower electronic states, 2 runs (121 to 129 atoms): 62 to 137 s each on 16 vCPUs (Intel Xeon).", "rev-vdW-DF2 force constants of an adsorbate by finite differences in our DFT code, 2 runs (129 atoms): 572 to 598 s each on 16 vCPUs (AMD EPYC)."]}